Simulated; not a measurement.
{"formula": "NbMnGa2", "space_group": "P4/mmm", "property": "magnetocrystalline anisotropy and orbital moments", "method": {"name": "r²SCAN with spin–orbit coupling, in the projected form, by second variation, summed by tetrahedra", "program": "dft", "known_error": "On 20 ferromagnetic metals in our tests, given their measured structures and orders, it had the measured easy direction for 16 and the anisotropy constant within a factor of two for 10, but another order can reverse its sign. r²SCAN has no unique form for spins that can tilt. On 60 random magnets with small cells, in the DFT code but with smearing, older PAW data and coarser k-meshes, the spin–orbit part in its multicollinear form, which we trust less, differed from the projected form's by a median of 21%, and had the other sign for 6. In the projected form, second variation came within 10% of self-consistent runs for 56 of the 58 of those that had both."}, "notes": ["The anisotropy is for 0 K, and includes the dipolar energy. We haven't tested the orbital moments against measurements.", "The remaining notes are on the crystal's structure and ground state.", "r²SCAN can give a metal moments that are too large, or that the real one lacks, and can choose the wrong order."], "caution": "Some of these results are doubtful; see the notes after them.", "structure": {"cell": {"a": 3.971, "c": 3.898}, "sites": [["Nb", "1a", 0, 0, 0], ["Mn", "1c", 0.5, 0.5, 0], ["Ga", "2e", 0, 0.5, 0.5]], "relaxed_in": "r²SCAN", "starting_structure": "a calculated one from the Alexandria database"}, "values": {"anisotropy_constant_MJ_per_m3": 0.049, "anisotropy_energy_meV_per_magnetic_atom": 0.019, "easy_axis": "c", "direction_is_clear_of_the_k_point_error": true, "orbital_moments_μB": {"spins along c": {"Mn": 0.018}, "spins along a": {"Mn": 0.014}}}, "ground_state": {"method": "r²SCAN", "program": "dft", "energy_above_hull_meV_per_atom": 11, "magnetic_order": "antiferromagnetic"}, "notes_on_the_results": {"notes": ["In the calculated order, spins are opposed in all of the Mn–Mn pairs at 3.90 Å and in all at 3.97 Å. The real crystal's pattern can be another.", "Spin–orbit coupling is added to the collinear state by second variation. In r²SCAN the spin moments within atomic spheres are Mn ±3.65 μB.", "The easy axis is c. Spins at right angles to it, along a, cost 0.0187 meV per magnetic atom more, so K = 0.049 MJ/m³, to within about 0.015 from the k-points and how they are summed.", "In meV per magnetic atom, the energy along a less that along c is made of +0.0169 from spin–orbit coupling in second variation with smearing, +0.0000 from removing the smearing and +0.0018 from the dipolar fields between the atoms (without a sample's shape). Half the change in each element's spin–orbit energy is Nb −0.0312, Mn +0.0604, Ga −0.0105. That splits what two elements cause together equally between them, and would add up to the first part if second order were exact.", "Orbital moments are means over a site's atoms, projected on orthogonalised (Löwdin) atomic orbitals, in second variation, and positive where parallel to the atom's spin.", "The elements' parts nearly cancel, so second variation may be far off a self-consistent result.", "The dipolar part is summed over the spin density of the run without spin–orbit coupling. It leaves out each atom's field on itself, taking an atom to be all the points that lie nearest to it. With touching spheres as the atoms, it would be +0.0038 meV per magnetic atom, in place of +0.0018.", "In its projected form, r²SCAN sees the spin density only along the direction that is being tested, so a tilt of the spins away from that direction has no exchange field.", "The finest k-mesh has 2,744 points. The directions' energies are summed on it by tetrahedra, which have no smearing but converge more slowly with the k-mesh. The density, the spin and orbital moments and the elements' shares have a Gaussian smearing of 0.1 eV. The PAW data and the cutoff, of 528 eV, are the defaults of the DFT code."]}, "run_times": {"this_property": ["r²SCAN single point (8 atoms, 7×7×7 k-mesh, spin-polarised): 11 s on 4 vCPUs (Intel Xeon).", "NumPy and SciPy, dipolar sum over the spin density: 4 s on 4 vCPUs (Intel Xeon).", "r²SCAN single point with force-theorem magnetic anisotropy, continued from the converged state (8 atoms, 7×7×7 k-mesh, 14×14×14 k-mesh for the non-self-consistent bands, spin-polarised): 1.9 min on 4 vCPUs (Intel Xeon).", "Together these used 8.4 vCPU-minutes."]}}